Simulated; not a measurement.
{"formula": "Tl2NiCl8", "space_group": "C2/m", "property": "orbital make-up of the electronic states", "method": {"name": "r²SCAN+U+rVV10 (U = 2.4 eV on Ni), with Löwdin's projections of the states", "program": "our DFT code", "known_error": "In our tests on eleven compounds of Cr to Ni, VASP's U, which acts on other orbitals than our DFT code's, gave the d states 1 to 9 points more of the valence edge, in one made the lowest empty state another band's, and moved the d states' centre up by up to 0.4 eV and the anion's p down by up to 0.6 in the five where those were compared, while another choice of orbitals often changes a share by 10 to 60% of itself."}, "notes": ["Our DFT code projects the states on free atoms' orbitals, made orthogonal by Löwdin's method, and our own script averages over energy, so counts and shares are approximate.", "A shell's centre is the mean energy of the middle 80% of its filled states, over all its element's atoms, and its marks are the means around their 10% and 90% points. Its count includes its share of the bonds, so a formally empty shell has one too.", "Energies are from the valence-band top, and states are counted down to −12 eV, or −17 for Tl 6s, Tl 6p and Cl 3p. A shell may have gaps between its marks, so its centre is a mean and needn't be a level. Weight in a distant band can pull a mark far out, and the centre too.", "The U lowers the filled states of the shell that it acts on and raises the empty ones, so these figures depend on its size.", "The shares of the highest filled and the lowest empty state are means over any states that are degenerate with them. Those within 0.3 eV can differ, since a flatter band nearby can outweigh that state.", "The rest of the states lies in shells that aren't named, such as most elements' outer s, or in no orbital, as between the atoms. Most metals' empty p shells aren't projected on, so their neighbours' counts and shares take in part of that weight.", "These states are calculated without spin–orbit coupling, which would split Tl 6p.", "The remaining notes are on the crystal's structure and ground state.", "In our tests on five chlorides and bromides, the gap in r²SCAN with a U was up to 1.5 eV too narrow.", "r²SCAN+U+rVV10 can choose the wrong magnetic order, or give one to a crystal that really has none."], "caution": "The crystal's structure or ground state is in some doubt; see the notes after the results.", "structure": {"cell": {"a": 11.724, "b": 7.765, "c": 6.172, "beta": 90.45}, "sites": [["Tl", "4g", 0, 0.2603, 0], ["Ni", "2c", 0, 0, 0.5], ["Cl", "4i", 0.1248, 0, 0.195], ["Cl", "4i", 0.37, 0, 0.8359], ["Cl", "8j", 0.1168, 0.2217, 0.6666]], "relaxed_in": "r²SCAN+U+rVV10 (U = 2.4 eV on Ni)", "starting_structure": "a guess, made by putting other elements into another crystal's structure, and relaxing or resizing it with learned potentials"}, "values": {"filled_shells": {"Tl 6s": {"electrons_per_atom": 1.0, "centre_eV": -5.72, "lower_mark_eV": -12.1, "upper_mark_eV": -4.4}, "Tl 6p": {"electrons_per_atom": 1.3, "centre_eV": null, "lower_mark_eV": null, "upper_mark_eV": -1.6}, "Ni 3d": {"electrons_per_atom": 8.3, "centre_eV": -2.78, "lower_mark_eV": -4.7, "upper_mark_eV": -1.0}, "Cl 3p": {"electrons_per_atom": 5.4, "centre_eV": -1.49, "lower_mark_eV": -3.8, "upper_mark_eV": -0.3}}, "shares_within_0.3_eV_of_the_valence_band_top_percent": {"Cl 3p": 93, "Ni 3d": 5, "the rest": 1}, "shares_within_0.3_eV_of_the_conduction_band_bottom_percent": {"Cl 3p": 46, "Tl 6s": 45, "Ni 3d": 1, "Tl 6p": 1, "the rest": 7}, "shares_of_the_highest_filled_state_percent": {"Cl 3p": 87, "Ni 3d": 11, "the rest": 2}, "shares_of_the_lowest_empty_state_percent": {"Tl 6s": 46, "Cl 3p": 44, "Ni 3d": 1, "the rest": 9}}, "ground_state": {"method": "r²SCAN+U+rVV10", "program": "our DFT code", "energy_above_hull_meV_per_atom": 15, "magnetic_order": "antiferromagnetic", "kind_of_order_is_decided_in_this_method": false}, "notes_on_the_results": {"notes": ["Part of Tl 6p lies far down, among the s bands, which pull its lower mark down to −14.3 eV, and can pull its centre too, which comes out at −6.91 eV, so neither is given as a value.", "The remaining notes are on the crystal's structure and ground state.", "The crystal's relaxation began in space group C2/c with 22 atoms in the primitive cell, and ended within 0.03 Å of the higher symmetry of space group C2/m.", "The magnetic order is undecided, since the lowest states are too close to rank with confidence."]}, "run_times": {"this_property": ["Our DFT code, r²SCAN+U+rVV10 single point with density of states (22 atoms, 4×4×4 k-mesh, 9×9×9 k-mesh for the density of states, spin-polarised): 3.8 min on 16 vCPUs (AMD EPYC)."]}}